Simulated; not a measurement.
{"formula": "Cs2RbAsCl6", "space_group": "Fm-3m", "property": "relaxed structure and formation energy", "method": {"name": "r²SCAN+rVV10", "program": "dft"}, "notes": ["A learned potential took the relaxation's first steps, and DFT finished it. No distortion of lower symmetry was looked for, except any that an order of spins or orbitals brings, so the crystal may be unstable against one.", "The hull is built from a list of measured and predicted phases of these elements, in the same method. Most of those were relaxed by a learned potential and then loosely by DFT, which in a few left the potential's cell as it was.", "The formation energy is relative to bcc Cs, bcc Rb, grey As and Cl₂ molecules.", "Our list of phases has no other structure of this formula, so none was compared.", "The relaxed crystal is itself among the listed phases, one from the Materials Project.", "The gap of a halide in r²SCAN+rVV10 is typically 25 to 35% too narrow, by our tests."], "values": {"formation_energy_eV_per_atom": -1.762, "energy_above_hull_meV_per_atom": 54, "cohesive_energy_eV_per_atom": 3.09, "band_gap_eV": 3.66, "gap_is_direct": true, "least_direct_gap_eV": 3.66, "density_g_per_cm3": 3.17, "volume_Å3_per_atom": 33.51, "magnetic_order": "none", "dimensions_of_bonding": 3, "is_polar": false, "nearest_neighbours_Å": {"As–Cl": 2.48, "Rb–Cl": 3.03, "Cs–Cl": 3.91}, "neighbours": {"Cs": "12 Cl at 3.91 Å [CsCl₁₂ cuboctahedron]", "Rb": "6 Cl at 3.03 Å [RbCl₆ octahedron]", "As": "6 Cl at 2.48 Å [AsCl₆ octahedron]", "Cl": "1 As at 2.48 Å, 1 Rb at 3.03 Å and 4 Cs at 3.91 Å"}, "lowest_mixture_of_other_formulas": [{"formula": "Cs3As2Cl9", "space_group": "P-3m1", "share_of_atoms": 0.7, "formation_energy_eV_per_atom": -1.607, "structure_is_from": "the Materials Project"}, {"formula": "RbCl", "space_group": "Pm-3m", "share_of_atoms": 0.2, "formation_energy_eV_per_atom": -2.282, "structure_is_from": "the Materials Project"}, {"formula": "CsCl", "space_group": "Pm-3m", "share_of_atoms": 0.1, "formation_energy_eV_per_atom": -2.341, "structure_is_from": "the Materials Project"}], "energy_above_that_mixture_meV_per_atom": 54}, "structure": {"cell": {"a": 11.025}, "sites": [["Cs", "8c", 0.25, 0.25, 0.25], ["Rb", "4a", 0, 0, 0], ["As", "4b", 0.5, 0.5, 0.5], ["Cl", "24e", 0.2747, 0, 0]], "relaxed_in": "r²SCAN+rVV10", "before_relaxation": {"source": "a calculated one from the Open Quantum Materials Database", "space_group": "Fm-3m", "cell": {"a": 11.173}, "sites": [["Cs", "8c", 0.25, 0.25, 0.25], ["Rb", "4a", 0, 0, 0], ["As", "4b", 0.5, 0.5, 0.5], ["Cl", "24e", 0.2758, 0, 0]]}}, "notes_on_the_results": {"notes": ["The RbCl in the mixture lies 5 meV per atom below its usual form, which is in space group Fm-3m (COD 9009736).", "No moments survive from a start with parallel spins.", "The band gap is direct, at L."], "on_the_method": {"known_error": "On compounds with a large volume per atom in our tests, it missed measured formation enthalpies by 0.06 eV per atom and volumes by 1.7% on average. Its competing phases and elements may have used any of our builds. Put on one zero, their energies agreed within 0.13 meV per atom in nine of ten, but about one magnetic run in fifty ended in another state."}}, "run_times": {"relaxation_and_ground_state": ["The learned potential PET-MAD, first guess at the structure, which DFT may not use (10 atoms): 9 s on 4 vCPUs (Intel Xeon).", "r²SCAN+rVV10 single point, 2 runs (10 atoms): 8 s (5×5×5 k-mesh) and 13 s (3×3×3 k-mesh, spin-polarised) on 4 vCPUs (Intel Xeon).", "r²SCAN+rVV10 relaxation (10 atoms, 3×3×3 k-mesh, 5 steps): 16 s on 4 vCPUs (Intel Xeon).", "r²SCAN+rVV10 single point with band energies, 2 runs (10 atoms, 3×3×3 k-mesh): 9 s (bands at 3 k-points) and 16 s (bands at 21 k-points) on 4 vCPUs (Intel Xeon).", "Together these used 4.7 vCPU-minutes."]}}